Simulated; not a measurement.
{"material": "Fm-3m Ni(100) on Pm-3m ScRh₃(100)", "family": "joints between two conductors", "design": {"substrate": "ScRh3", "film": "Ni", "fit": 1}, "method": "One abrupt interface between two stoichiometric slabs in vacuum, at 0 K, with the film strained to the substrate. Indices are on the axes of each space group's standard setting. Each crystal was relaxed beforehand in r²SCAN+rVV10 in VASP. The learned potential PET-MAD ranked its faces and endings, and with D3 chose the arrangement, and but for magnetic metals and some other magnets set the film's thinning and inner displacements and each slab's far face, which DFT holds as they are. r²SCAN+rVV10 in our DFT code (PAW, 480 eV, dipole correction) relaxed up to 6 Å on each side of the interface, and the same atoms of each slab alone, for up to three pairs of endings. The values are those of the pair with the highest work of separation less the cost of its two cuts, which is the potential's less what the bare slabs gain in DFT.", "check_against_measurements": {"summary": "The works were compared with published values for 30 pairs. The 6 pairs of solid elements, whose values rest on estimated surface energies, were 0.27 J/m² off (root mean square), but the 24 of a metal on a carbide, nitride or boride, mostly measured as liquid drops and then raised by 28% (the median by which the solid metals' calculated surface energies exceed their liquids' measured surface tensions), were 1.3 J/m² too high on average, and their differences hardly beat predicting none (1.15 against 1.26 J/m²). The work functions of 41 faces, nearly all of elements, were 0.31 eV off, and 0.11 eV too low on average. Works between other compounds, and the distance, are unchecked. About a fifth of the library was added after this comparison: most of its magnets, ordered alloys and semimetals, every crystal of over 24 atoms, and those with Pr, Nd or a noble gas.", "properties": {"work of separation": {"bar": "missed, with an error in a change of 1.18 J/m², against a bar of 0.45 and 1.44 for predicting no change", "least_change_taken_as_resolved": "1.45 J/m²"}, "contact potential": {"bar": "missed, with an error in a change of 0.41 eV, against a bar of 0.30 and 0.82 for predicting no change", "least_change_taken_as_resolved": "0.45 eV"}}}, "warnings": ["Nothing tests how far the two crystals would react in time, or whether this interface could be grown. Other faces, endings or oxygen contents can give very different values."], "substrate": {"formula": "ScRh3", "space_group": "Pm-3m", "lattice_lengths_A": [3.891, 3.891, 3.891], "face": "(100)", "cells_in_the_ending": 1, "outer_planes_before_relaxing": "Rh₂, ScRh at 1.9 Å", "on_the_relaxed_bare_face": "each element's outermost atom lies at a depth of 0.0 Å for Rh and 1.8 Å for Sc", "bare_work_function_eV": 4.92}, "film": {"formula": "Ni", "space_group": "Fm-3m", "lattice_lengths_A": [3.469, 3.469, 3.469], "face": "(100)", "cells_in_the_ending": 1, "outer_planes_before_relaxing": "Ni, Ni at 1.7 Å", "note": "The lattice lengths are the unstrained crystal's, and the bare levels the strained film's.", "bare_work_function_eV": 5.05}, "fit": "5 cells of Ni(100) on 2 of ScRh₃(100), with [031] along [011], in 30.3 Å² and 59 atoms; the film is strained by +0.3% and +0.3% in the plane and −0.4% along its normal", "values": {"work_of_separation_J_per_m2": 4.69, "shortest_distance_across_A": 2.42, "contact_potential_eV": 0.13}, "standard_errors": {}, "definitions": {"work_of_separation_J_per_m2": "The energy to part the interface into two relaxed slabs, with the film still strained.", "shortest_distance_across_A": "The shortest distance between an atom of the substrate and one of the film.", "contact_potential_eV": "The film's work function less the substrate's, on the bare faces that join."}, "search": ["the learned potential PET-MAD, with D3's dispersion, relaxed 32 placings of 2 pairs of endings, and has a work of separation of 4.96 J/m² for this one", "ScRh₃ ends, before relaxing and in one cell of its face, in Rh₂, ScRh at 1.9 Å", "in the search, ferromagnetic Ni kept its bulk's structure throughout"], "other_endings": ["in the same DFT with ScRh₃ ending in ScRh, Rh₂ at 1.9 Å, which ranks 0.37 J/m² behind: contact potential +0.62 eV and work of separation 4.29 J/m², with a bare work function of 4.43 eV for ScRh₃ and Ni–Rh nearest across (its joined cell's furthest atom, of Rh, moved 0.31 Å)"], "bonding": "shortest distance across 2.42 Å (Ni–Rh, the film's atom first); contacts within 1.17 times their covalent radii and 0.7 Å of both atoms' shortest: Ni–Rh 52.8 per nm² at 2.42–3.07 Å", "structure": {"cell_A": [[3.891, 3.891, 0.0], [-3.891, 3.891, 0.0], [0.0, 0.0, 35.84]], "symbols": "Sc Rh Rh Rh Sc Rh Rh Rh Sc Rh Rh Rh Sc Rh Rh Rh Sc Rh Rh Rh Sc Rh Rh Rh Ni Ni Ni Ni Ni Ni Ni Ni Ni Ni Ni Ni Ni Ni Ni Ni Ni Ni Ni Ni Ni Ni Ni Ni Ni Ni Ni Ni Ni Ni Ni Ni Ni Ni Ni", "substrate_atoms": 24, "positions_from_the_learned_potential_A": [[-3.89, 3.89, 6.86], [-1.94, 5.84, 6.88], [0.0, 1.95, 8.77], [-1.95, 3.89, 8.77], [-0.0, 0.0, 10.71], [1.94, 1.95, 10.7], [-0.03, 1.93, 12.64], [-1.96, 3.91, 12.66], [-0.06, 7.71, 14.75], [1.89, 1.92, 14.47], [0.29, 2.01, 16.55], [-1.99, 3.42, 16.69], [0.0, 3.89, 6.86], [-1.94, 1.95, 6.88], [0.0, 5.84, 8.77], [1.95, 3.89, 8.77], [-0.0, 3.89, 10.71], [-1.95, 1.95, 10.7], [0.03, 5.85, 12.67], [1.96, 3.87, 12.67], [-0.0, 3.96, 14.62], [-1.88, 1.97, 14.5], [-0.91, 5.83, 16.77], [1.55, 4.66, 16.74], [-0.21, 4.07, 28.98], [0.57, 2.51, 27.25], [-0.21, 4.07, 25.53], [0.57, 2.51, 23.8], [-0.21, 4.07, 22.07], [0.57, 2.51, 20.34], [-0.21, 4.07, 18.61], [2.12, 3.29, 28.98], [-0.99, 5.63, 27.25], [2.12, 3.29, 25.53], [-0.99, 5.63, 23.8], [2.12, 3.29, 22.07], [-0.99, 5.63, 20.34], [2.12, 3.29, 18.61], [-0.99, 1.74, 28.98], [3.68, 4.07, 27.25], [-0.99, 1.74, 25.53], [3.68, 4.07, 23.8], [-0.99, 1.74, 22.07], [3.68, 4.07, 20.34], [-0.99, 1.74, 18.61], [-2.55, 4.85, 28.98], [-1.77, 3.29, 27.25], [-2.55, 4.85, 25.53], [-1.77, 3.29, 23.8], [-2.55, 4.85, 22.07], [-1.77, 3.29, 20.34], [-2.55, 4.85, 18.61], [0.57, 6.4, 28.98], [1.35, 4.85, 27.25], [0.57, 6.4, 25.53], [1.35, 4.85, 23.8], [0.57, 6.4, 22.07], [1.35, 4.85, 20.34], [0.57, 6.4, 18.61]], "relaxed_positions_A": [[-3.89, 3.89, 6.86], [-1.94, 5.84, 6.88], [0.0, 1.95, 8.77], [-1.95, 3.89, 8.77], [-0.0, 0.0, 10.71], [1.94, 1.95, 10.7], [-0.02, 1.93, 12.64], [-1.96, 3.91, 12.65], [-0.07, 7.72, 14.72], [1.89, 1.91, 14.47], [0.26, 2.04, 16.56], [-2.03, 3.44, 16.68], [0.0, 3.89, 6.86], [-1.94, 1.95, 6.88], [0.0, 5.84, 8.77], [1.95, 3.89, 8.77], [-0.0, 3.89, 10.71], [-1.95, 1.95, 10.7], [0.02, 5.85, 12.66], [1.95, 3.87, 12.66], [0.0, 3.96, 14.61], [-1.88, 1.97, 14.49], [-0.87, 5.84, 16.78], [1.59, 4.65, 16.75], [-0.21, 4.07, 28.98], [0.57, 2.51, 27.25], [-0.21, 4.07, 25.52], [0.57, 2.51, 23.79], [-0.21, 4.07, 22.09], [0.56, 2.52, 20.35], [-0.2, 4.04, 18.5], [2.13, 3.29, 28.98], [-0.99, 5.62, 27.25], [2.13, 3.29, 25.52], [-0.99, 5.62, 23.79], [2.13, 3.29, 22.06], [-0.97, 5.61, 20.34], [2.13, 3.27, 18.67], [-0.99, 1.73, 28.98], [3.68, 4.07, 27.25], [-0.99, 1.73, 25.52], [3.68, 4.07, 23.79], [-0.99, 1.74, 22.06], [3.69, 4.07, 20.34], [-1.01, 1.74, 18.66], [-2.54, 4.85, 28.98], [-1.76, 3.29, 27.25], [-2.54, 4.85, 25.52], [-1.76, 3.29, 23.79], [-2.54, 4.84, 22.07], [-1.75, 3.31, 20.35], [-2.54, 4.88, 18.62], [0.57, 6.4, 28.98], [1.35, 4.85, 27.25], [0.57, 6.4, 25.52], [1.35, 4.85, 23.79], [0.57, 6.4, 22.07], [1.33, 4.84, 20.35], [0.6, 6.4, 18.64]], "largest_force_eV_per_A": 0.038}, "run_times": ["structure search with the learned potential PET-MAD and D3 (59 atoms): 94 s on 16 vCPUs (AMD EPYC).", "r²SCAN+rVV10 relaxation of a slab in our DFT code, 5 runs (24 to 59 atoms): 44 to 1,432 s each on 16 vCPUs (AMD EPYC, Intel Xeon).", "r²SCAN+rVV10 single point of a slab in our DFT code, 5 runs (24 to 59 atoms): 27 to 949 s each on 16 vCPUs (AMD EPYC, Intel Xeon)."]}